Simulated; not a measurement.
{"formula": "KDy(CO3)2", "space_group": "C2/c", "property": "elastic stiffness", "method": {"name": "r²SCAN, from the stresses under strains of about 1% with the atoms relaxed, at 0 K", "program": "our DFT code", "known_error": "In our tests of r²SCAN on semiconductors and insulators without moments, the bulk modulus was typically 6% from the measured one (167 crystals), and the shear modulus 4%, mostly too high (57)."}, "notes": ["The constants are the independent ones, in Voigt's notation, with x along a and y in the plane of a and b.", "The first three moduli are a polycrystal's, as Hill's means of Reuss's and Voigt's bounds, and they give the sound speeds and the Debye temperature. The hydrostatic bulk modulus is a single crystal's, in the limit of zero pressure. The minimum conductivity is Cahill's estimate of what vibrations alone would carry in the same solid fully disordered, at high temperature, and isn't the crystal's.", "An elastically stable crystal can still have unstable vibrations.", "With 4f held in the core, any softening from those electrons' order or their response to a strain is left out. In our tests on 19 such crystals of trivalent lanthanides, eight of them elements, the bulk modulus was typically 4% from the measured one.", "The remaining notes are on the crystal's structure and ground state.", "Dy is calculated as trivalent, with its 4f electrons held in the core, so their moment and levels are left out. Its PAW file is pslibrary's, regenerated with an added f projector that was set by agreement with VASP.", "The gap in r²SCAN is usually too narrow, but the 4f levels that are left out, above all Pr's and Tb's, can really lie inside a wide gap, and make the real one narrower still."], "caution": "Some of these results are doubtful; see the notes after them.", "values": {"bulk_modulus_GPa": 63.5, "shear_modulus_GPa": 27.7, "young_modulus_GPa": 72.5, "poisson_ratio": 0.31, "elastically_stable": true, "elastic_constants_GPa": {"C11": 101, "C12": 96.6, "C13": 31.3, "C22": 148, "C23": 13.2, "C33": 84.7, "C44": 14.6, "C55": 27.6, "C66": 72.3, "C15": 6.2, "C25": -7.4, "C35": 5.1, "C46": 4.9}, "density_g_per_cm3": 4.12, "hydrostatic_bulk_modulus_GPa": 58.6, "bulk_modulus_bounds_GPa": [58.6, 68.5], "shear_modulus_bounds_GPa": [19.6, 35.8], "universal_anisotropy_index": 4.3, "bulk_over_shear_modulus": 2.3, "young_moduli_along_x_y_z_GPa": [28.9, 46.4, 70.1], "linear_compressibilities_along_x_y_z_per_TPa": [3.6, 3.43, 10.0], "longitudinal_sound_speed_km_per_s": 4.94, "transverse_sound_speed_km_per_s": 2.59, "mean_sound_speed_km_per_s": 2.9, "debye_temperature_K": 367, "minimum_lattice_thermal_conductivity_W_per_m_K": 1.0}, "structure": {"cell": {"a": 8.379, "b": 9.544, "c": 6.902, "beta": 110.15}, "sites": [["K", "4e", 0, 0.1229, 0.25], ["Dy", "4e", 0, 0.5936, 0.25], ["C", "8f", 0.231, 0.3754, 0.2549], ["O", "8f", 0.0846, 0.3828, 0.1048], ["O", "8f", 0.1739, 0.2306, 0.7239], ["O", "8f", 0.232, 0.0215, 0.6185]], "relaxed_in": "r²SCAN", "starting_structure": "a calculated one from the Materials Project"}, "ground_state": {"method": "r²SCAN", "program": "our DFT code", "energy_above_hull_meV_per_atom": 0, "magnetic_order_without_4f_moments": "none"}, "notes_on_the_results": {"notes": ["The crystal is so anisotropic that its polycrystal's shear modulus, and what follows from that, is only a rough guide."]}, "run_times": {"this_property": ["Our DFT code, r²SCAN relaxation in a fixed cell for the elastic constants, 9 runs (20 atoms, 84 k-points): from 14 s (5 steps) to 52 s (6 steps) on 16 vCPUs, summing to 3.4 min."]}}